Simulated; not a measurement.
{"material": "YC₂ on Cd₂SeTe(001)", "family": "metallic compounds on III–V and II–VI semiconductors", "design": {"semiconductor": "Cd2SeTe", "face": "(001)", "contact": "YC2"}, "name": "YC₂ on Cd₂SeTe(001)", "semiconductor": "Cd2SeTe", "semiconductor_face": "(001)", "contact": "YC2", "contact_structure": "relaxed from COD 1532420", "contact_space_group": "I4/mmm", "spin": "none, so any magnetic order is left out", "terminating_element": null, "segregated_element": null, "method": "Periodic cells of alternating semiconductor and contact, each with two interfaces and its own orientation of the contact, which takes the strain. The learned potential PET-MAD chose each cell's endings and arrangement. Our DFT code then relaxed all but the semiconductor's middle in r²SCAN (PAW, 480 eV). A barrier joins r²SCAN's Fermi level to the bulk's HSE06 band edges through the electrostatic potential in that middle, with spin–orbit coupling in the valence edge. It and the interface energy are means of the cell's two interfaces. The interface energy is against the bulk semiconductor and the strained contact, whose strain energy is the learned potential's, at the chemical potentials given, which are in the middle of any range that is left free, and against the pure element for any added atoms. That with no reservoir has each cell at the potentials that favour it least, of those that the two crystals allow with the difference between the two mixed elements held as given. A relaxation has settled once its forces are under 0.12 eV/Å and the next step promises under 0.03 eV, or once they are under 0.35 eV/Å and two steps have gained under 0.03 eV.", "check_against_measurements": {"summary": "This method failed its comparison with measurements on such contacts. Against 47 published barriers of cleanly laid contacts on III–V crystals, nearly all pure metals and two on an antimony-covered face, it was 0.30 eV off (root mean square), and 0.19 eV too low on average. The difference between two contacts on one crystal was 0.22 eV off, which is worse than the 0.17 eV of predicting none, though the difference between two semiconductors under one metal did beat that. These compounds, the ordered alloys and interface energies are unchecked. So these values are this method's, and aren't known to be a real contact's.", "properties": {}}, "notes": ["every interface is clean and at 0 K; the search lets the outer 3 to 4 Å of each crystal mix, which for a reactive metal can take up most or all of the contact, as that may be only 11 Å thick", "the search is short and can miss the lowest arrangement, and the barriers have no image lowering or band bending", "the k-mesh is shifted to leave out the zone's centre, so states at a band's very edge aren't sampled; a negative barrier means that the Fermi level lies in the band, and its size is rough", "VASP supplied the band edges' small steps from the k-mesh to the true extrema, and the spin–orbit shift", "the two mixed elements' chemical potentials differ as the energies of formation of CdSe and CdTe do, or as nearly as the contact allows", "Cd₂SeTe is an ordered crystal, which stands for the alloy with equal parts", "a parent compound's calculated gap is 0.2 to 0.4 eV too narrow, so this crystal's is probably narrower than the real alloy's", "the comparison with measurements above has no II–VI crystal; in a separate one, electron barriers on ZnS, ZnTe and CdTe were nearly 0.4 eV too low"], "caution": "Some of these results are doubtful; see the notes after them.", "electron_barrier_eV": -0.34, "hole_barrier_eV": 1.43, "hse06_band_gap_eV": 1.1, "interface_energy_J_per_m2": -1.26, "interface_energy_with_no_reservoir_J_per_m2": -0.42, "values_are": "means over the cells", "cells_without_a_result": 0, "barrier_standard_error_eV": 0.38, "barrier_standard_error_is": "from the difference between a cell's two interfaces", "chemical_potentials_against_the_elements_eV": {"Cd": -0.55, "Se": -0.95, "Te": -0.55, "Y": -0.67, "C": -0.34}, "cells": [{"contact_face": "(101)", "contact_strains_percent": [-1.1, -3.2], "area_angstrom2": 101.3, "formula": "C64Cd40Se27Te20Y42", "electron_barrier_eV": -0.34, "hole_barrier_eV": 1.43, "interface_energy_J_per_m2": -1.26, "rough_electron_barriers_at_the_semiconductors_upper_and_lower_faces_from_the_field_in_its_middle_eV": [-0.72, 0.04], "k_mesh": [4, 4, 1], "largest_force_eV_per_angstrom": 0.077, "relaxation_settled": true, "thickest_mixed_layer_angstrom": 1.6, "contact_atoms": 106, "contact_atoms_over_3.6_angstrom_from_the_semiconductors": 82, "structure_from_the_learned_potential": {"lattice_angstrom": [[-9.0, 4.501, 0.0], [-4.5, -9.002, 0.0], [-2.71, -0.488, 42.559]], "species": ["Y", "Y", "Y", "Y", "Y", "Y", "Y", "Y", "C", "C", "C", "C", "C", "C", "C", "C", "C", "C", "C", "C", "C", "C", "C", "C", "Y", "Y", "Y", "Y", "Y", "Y", "Y", "Y", "Se", "Se", "Se", "Se", "Se", "Se", "Cd", "Cd", "Y", "Cd", "Cd", "Cd", "Te", "Te", "Te", "Te", "Te", "Cd", "Cd", "Cd", "Cd", "Cd", "Se", "Se", "Se", "Se", "Se", "Cd", "Cd", "Cd", "Cd", "Cd", "Te", "Te", "Te", "Te", "Te", "Cd", "Cd", "Cd", "Cd", "Cd", "Se", "Se", "Se", "Se", "Se", "Cd", "Cd", "Cd", "Cd", "Cd", "Te", "Te", "Te", "Te", "Te", "Cd", "Cd", "Cd", "Cd", "Cd", "Se", "Se", "Se", "Se", "Se", "Cd", "Cd", "Cd", "Cd", "Cd", "Te", "Te", "Te", "Te", "Te", "Cd", "Cd", "Cd", "Cd", "Y", "Cd", "Se", "Se", "Se", "Se", "Se", "Se", "Y", "Y", "Y", "Y", "Y", "Y", "Y", "Y", "C", "C", "C", "C", "C", "C", "C", "C", "C", "C", "C", "C", "C", "C", "C", "C", "Y", "Y", "Y", "Y", "Y", "Y", "Y", "Y", "C", "C", "C", "C", "C", "C", "C", "C", "C", "C", "C", "C", "C", "C", "C", "C", "Y", "Y", "Y", "Y", "Y", "Y", "Y", "Y", "C", "C", "C", "C", "C", "C", "C", "C", "C", "C", "C", "C", "C", "C", "C", "C"], "cartesian_positions_angstrom": [[-2.969, -4.691, -19.462], [-8.073, -0.751, -19.441], [-9.198, 2.618, -19.456], [-6.88, -4.117, -19.438], [-4.136, -1.304, -19.424], [-5.232, 2.075, -19.422], [-5.802, -7.507, -19.411], [-10.85, -3.586, -19.412], [-7.238, 1.408, -18.245], [-10.045, -1.444, -18.179], [-8.81, -4.781, -18.19], [-2.187, -2.542, -18.227], [-4.913, -5.341, -18.191], [-6.131, -1.957, -18.177], [-3.86, -8.722, -18.19], [-3.295, 0.843, -18.159], [-8.292, 1.06, -17.536], [-5.932, -5.682, -17.454], [-9.853, -5.135, -17.484], [-11.048, -1.79, -17.42], [-3.208, -2.876, -17.481], [-7.145, -2.298, -17.425], [-4.894, -9.088, -17.473], [-4.341, 0.517, -17.448], [-11.839, -5.775, -16.49], [-10.237, 0.394, -16.368], [-7.852, -6.351, -16.309], [-6.359, -0.1, -16.337], [-9.089, -3.02, -16.234], [-4.035, -6.94, -16.238], [-5.169, -3.489, -16.272], [-2.359, -0.761, -16.301], [-6.206, -7.834, -14.493], [-7.339, -4.346, -14.33], [-11.336, -3.94, -14.421], [-3.471, -4.728, -14.424], [-4.714, -1.288, -14.461], [-8.638, -0.848, -14.37], [-9.05, 2.241, -14.062], [-5.933, 2.029, -13.844], [-10.896, -1.799, -12.878], [-2.599, -2.269, -12.832], [-6.683, -2.314, -12.636], [-6.71, -6.362, -12.353], [-4.689, 2.243, -11.177], [-9.006, 2.257, -11.165], [-8.856, -2.278, -10.765], [-4.305, -6.667, -10.958], [-4.52, -2.329, -10.823], [-9.088, -4.646, -9.254], [-9.035, 4.468, -9.389], [-8.949, 0.134, -9.29], [-4.49, 0.07, -9.328], [-4.481, -4.566, -9.095], [-11.324, -4.519, -7.825], [-11.179, 0.009, -7.778], [-6.806, -4.532, -7.802], [-6.717, 0.028, -7.819], [-2.25, 0.015, -7.859], [-6.75, 2.25, -6.324], [-11.251, -2.25, -6.324], [-6.75, -6.751, -6.324], [-6.75, -2.25, -6.324], [-2.25, -2.25, -6.324], [-4.5, 2.25, -4.631], [-9.0, -2.25, -4.631], [-4.5, -6.751, -4.631], [-4.5, -2.25, -4.631], [-9.0, 2.25, -4.631], [-9.0, -4.501, -2.94], [-9.0, 0.0, -2.94], [-4.5, -4.501, -2.94], [-4.5, 0.0, -2.94], [0.0, 0.0, -2.94], [-11.251, -4.501, -1.47], [-11.251, 0.0, -1.47], [-6.75, -4.501, -1.47], [-6.75, 0.0, -1.47], [-2.25, 0.0, -1.47], [-6.75, 2.25, 0.0], [-11.251, -2.25, 0.0], [-6.75, -6.751, 0.0], [-6.75, -2.25, 0.0], [-2.25, -2.25, 0.0], [-4.5, 2.25, 1.693], [-9.0, -2.25, 1.693], [-4.5, -6.751, 1.693], [-4.5, -2.25, 1.693], [-9.0, 2.25, 1.693], [-9.0, -4.501, 3.384], [-9.0, 0.0, 3.384], [-4.5, -4.501, 3.384], [-4.5, 0.0, 3.384], [0.0, 0.0, 3.384], [-11.251, -4.501, 4.854], [-11.251, 0.0, 4.854], [-6.75, -4.501, 4.854], [-6.75, 0.0, 4.854], [-2.25, 0.0, 4.854], [-6.75, 2.25, 6.324], [-11.251, -2.25, 6.324], [-6.75, -6.751, 6.324], [-6.75, -2.25, 6.324], [-2.25, -2.25, 6.324], [-4.472, 2.357, 8.126], [-9.042, -2.45, 8.234], [-4.47, -6.839, 8.111], [-4.52, -2.287, 7.97], [-9.024, 2.334, 7.989], [-8.82, 0.044, 9.505], [-4.739, -4.472, 9.69], [-4.852, -0.032, 9.553], [-0.569, -0.206, 9.951], [-11.246, -2.433, 10.363], [-8.65, -5.946, 10.992], [-11.634, -5.075, 11.197], [-10.935, 0.269, 11.299], [-2.84, -0.464, 11.382], [-6.873, 0.17, 11.363], [-6.072, -3.376, 11.624], [-4.747, -6.788, 11.692], [-6.453, 2.124, 13.397], [-5.378, -1.317, 13.389], [-6.964, -7.478, 13.454], [-1.492, -1.929, 13.428], [-4.249, -4.689, 13.476], [-9.274, -0.768, 13.492], [-8.092, -4.108, 13.546], [-12.118, -3.574, 13.641], [-8.43, 1.445, 14.466], [-4.496, 0.873, 14.504], [-3.402, -2.526, 14.535], [-5.09, -8.789, 14.592], [-7.285, -1.933, 14.577], [-11.223, -1.388, 14.609], [-10.067, -4.79, 14.63], [-6.175, -5.348, 14.633], [-5.512, 0.542, 15.254], [-9.437, 1.09, 15.245], [-1.65, -0.111, 15.292], [-4.416, -2.855, 15.306], [-8.307, -2.285, 15.33], [-3.261, -6.236, 15.342], [-11.118, -5.145, 15.333], [-7.203, -5.7, 15.364], [-2.401, -4.069, 16.496], [-8.627, 3.206, 16.502], [-3.595, -0.726, 16.517], [-7.495, -0.127, 16.503], [-5.242, -6.931, 16.538], [-9.182, -6.342, 16.551], [-10.267, -2.95, 16.55], [-6.364, -3.51, 16.55], [-8.345, -4.187, 17.892], [-4.396, -4.747, 17.861], [-9.475, -0.789, 17.867], [-6.671, 1.996, 17.868], [-7.23, -7.583, 17.879], [-12.282, -3.64, 17.873], [-5.573, -1.356, 17.867], [-1.607, -1.935, 17.856], [-9.383, -4.539, 18.562], [-5.428, -5.103, 18.537], [-10.503, -1.152, 18.548], [-7.708, 1.661, 18.549], [-3.769, 1.086, 18.556], [-4.321, -8.488, 18.544], [-6.597, -1.705, 18.56], [-2.644, -2.27, 18.536], [-4.621, -2.937, 19.821], [-9.69, 1.001, 19.83], [-5.761, 0.436, 19.84], [-7.422, -5.759, 19.833], [-3.494, -6.328, 19.831], [-8.567, -2.381, 19.848], [-1.817, -0.138, 19.836], [-11.373, -5.203, 19.838], [-6.597, -3.6, 21.104], [-2.677, -4.166, 21.097], [-7.755, -0.22, 21.125], [-9.413, -6.417, 21.124], [-5.49, -6.999, 21.118], [-10.559, -3.055, 21.122], [-3.822, -0.792, 21.117], [-8.864, 3.143, 21.124], [-7.627, -3.941, 21.796], [-3.708, -4.524, 21.779], [-8.79, -0.577, 21.8], [-5.948, 2.237, 21.804], [-6.522, -7.343, 21.806], [-11.592, -3.404, 21.807], [-4.86, -1.127, 21.801], [-9.909, 2.804, 21.794]]}, "structure_relaxed_in_r2scan": {"lattice_angstrom": [[-9.0, 4.501, 0.0], [-4.5, -9.002, 0.0], [-2.686, -0.483, 42.504]], "species": ["Y", "Y", "Y", "Y", "Y", "Y", "Y", "Y", "C", "C", "C", "C", "C", "C", "C", "C", "C", "C", "C", "C", "C", "C", "C", "C", "Y", "Y", "Y", "Y", "Y", "Y", "Y", "Y", "Se", "Se", "Se", "Se", "Se", "Se", "Cd", "Cd", "Y", "Cd", "Cd", "Cd", "Te", "Te", "Te", "Te", "Te", "Cd", "Cd", "Cd", "Cd", "Cd", "Se", "Se", "Se", "Se", "Se", "Cd", "Cd", "Cd", "Cd", "Cd", "Te", "Te", "Te", "Te", "Te", "Cd", "Cd", "Cd", "Cd", "Cd", "Se", "Se", "Se", "Se", "Se", "Cd", "Cd", "Cd", "Cd", "Cd", "Te", "Te", "Te", "Te", "Te", "Cd", "Cd", "Cd", "Cd", "Cd", "Se", "Se", "Se", "Se", "Se", "Cd", "Cd", "Cd", "Cd", "Cd", "Te", "Te", "Te", "Te", "Te", "Cd", "Cd", "Cd", "Cd", "Y", "Cd", "Se", "Se", "Se", "Se", "Se", "Se", "Y", "Y", "Y", "Y", "Y", "Y", "Y", "Y", "C", "C", "C", "C", "C", "C", "C", "C", "C", "C", "C", "C", "C", "C", "C", "C", "Y", "Y", "Y", "Y", "Y", "Y", "Y", "Y", "C", "C", "C", "C", "C", "C", "C", "C", "C", "C", "C", "C", "C", "C", "C", "C", "Y", "Y", "Y", "Y", "Y", "Y", "Y", "Y", "C", "C", "C", "C", "C", "C", "C", "C", "C", "C", "C", "C", "C", "C", "C", "C"], "cartesian_positions_angstrom": [[-2.989, -4.698, -19.426], [-8.088, -0.754, -19.418], [-9.232, 2.613, -19.432], [-6.892, -4.119, -19.401], [-4.15, -1.305, -19.405], [-5.256, 2.072, -19.396], [-5.809, -7.512, -19.38], [-10.874, -3.584, -19.385], [-7.263, 1.41, -18.226], [-10.043, -1.434, -18.178], [-8.823, -4.776, -18.187], [-2.206, -2.547, -18.211], [-4.925, -5.343, -18.195], [-6.135, -1.95, -18.172], [-3.867, -8.725, -18.182], [-3.295, 0.828, -18.151], [-8.323, 1.064, -17.525], [-5.963, -5.684, -17.472], [-9.871, -5.139, -17.49], [-11.053, -1.788, -17.425], [-3.232, -2.88, -17.465], [-7.155, -2.285, -17.42], [-4.906, -9.105, -17.471], [-4.353, 0.509, -17.446], [-11.831, -5.755, -16.48], [-10.265, 0.391, -16.364], [-7.836, -6.35, -16.314], [-6.364, -0.085, -16.345], [-9.091, -3.013, -16.252], [-4.035, -6.93, -16.278], [-5.196, -3.498, -16.281], [-2.362, -0.762, -16.318], [-6.184, -7.867, -14.486], [-7.346, -4.349, -14.31], [-11.323, -3.937, -14.413], [-3.512, -4.757, -14.415], [-4.795, -1.27, -14.433], [-8.65, -0.822, -14.35], [-8.978, 2.196, -14.007], [-5.949, 2.059, -13.812], [-10.886, -1.795, -12.906], [-2.58, -2.194, -13.022], [-6.67, -2.322, -12.629], [-6.716, -6.362, -12.405], [-4.677, 2.25, -11.144], [-8.978, 2.241, -11.08], [-8.84, -2.279, -10.738], [-4.324, -6.663, -10.941], [-4.436, -2.323, -10.855], [-9.085, -4.634, -9.243], [-9.032, 4.476, -9.387], [-8.925, 0.119, -9.263], [-4.472, 0.052, -9.34], [-4.467, -4.538, -9.12], [-11.318, -4.513, -7.788], [-11.172, 0.006, -7.748], [-6.79, -4.527, -7.779], [-6.686, 0.018, -7.779], [-2.243, 0.015, -7.823], [-6.75, 2.25, -6.324], [-11.251, -2.25, -6.324], [-6.75, -6.751, -6.324], [-6.75, -2.25, -6.324], [-2.25, -2.25, -6.324], [-4.5, 2.25, -4.631], [-9.0, -2.25, -4.631], [-4.5, -6.751, -4.631], [-4.5, -2.25, -4.631], [-9.0, 2.25, -4.631], [-9.0, -4.501, -2.94], [-9.0, 0.0, -2.94], [-4.5, -4.501, -2.94], [-4.5, 0.0, -2.94], [0.0, 0.0, -2.94], [-11.251, -4.501, -1.47], [-11.251, 0.0, -1.47], [-6.75, -4.501, -1.47], [-6.75, 0.0, -1.47], [-2.25, 0.0, -1.47], [-6.75, 2.25, 0.0], [-11.251, -2.25, 0.0], [-6.75, -6.751, 0.0], [-6.75, -2.25, 0.0], [-2.25, -2.25, 0.0], [-4.5, 2.25, 1.693], [-9.0, -2.25, 1.693], [-4.5, -6.751, 1.693], [-4.5, -2.25, 1.693], [-9.0, 2.25, 1.693], [-9.0, -4.501, 3.384], [-9.0, 0.0, 3.384], [-4.5, -4.501, 3.384], [-4.5, 0.0, 3.384], [0.0, 0.0, 3.384], [-11.251, -4.501, 4.854], [-11.251, 0.0, 4.854], [-6.75, -4.501, 4.854], [-6.75, 0.0, 4.854], [-2.25, 0.0, 4.854], [-6.75, 2.25, 6.324], [-11.251, -2.25, 6.324], [-6.75, -6.751, 6.324], [-6.75, -2.25, 6.324], [-2.25, -2.25, 6.324], [-4.481, 2.356, 8.108], [-9.043, -2.422, 8.203], [-4.452, -6.824, 8.088], [-4.515, -2.293, 7.967], [-9.02, 2.347, 7.981], [-8.835, 0.058, 9.539], [-4.63, -4.473, 9.758], [-4.839, -0.035, 9.584], [-0.529, -0.166, 9.973], [-11.193, -2.419, 10.466], [-8.644, -5.978, 10.996], [-11.581, -5.09, 11.188], [-10.944, 0.324, 11.301], [-2.813, -0.458, 11.371], [-6.864, 0.179, 11.357], [-6.082, -3.373, 11.603], [-4.747, -6.782, 11.681], [-6.475, 2.1, 13.431], [-5.396, -1.327, 13.408], [-6.987, -7.487, 13.464], [-1.497, -1.936, 13.449], [-4.268, -4.684, 13.493], [-9.283, -0.763, 13.477], [-8.121, -4.091, 13.536], [-12.129, -3.605, 13.624], [-8.423, 1.439, 14.495], [-4.501, 0.867, 14.514], [-3.401, -2.529, 14.562], [-5.1, -8.778, 14.604], [-7.295, -1.934, 14.591], [-11.215, -1.39, 14.622], [-10.073, -4.788, 14.63], [-6.179, -5.338, 14.642], [-5.521, 0.522, 15.263], [-9.459, 1.071, 15.242], [-1.666, -0.098, 15.307], [-4.435, -2.859, 15.312], [-8.317, -2.294, 15.347], [-3.264, -6.248, 15.325], [-11.123, -5.14, 15.338], [-7.218, -5.69, 15.361], [-2.409, -4.059, 16.485], [-8.634, 3.204, 16.487], [-3.602, -0.729, 16.501], [-7.502, -0.124, 16.483], [-5.255, -6.938, 16.535], [-9.184, -6.359, 16.537], [-10.277, -2.96, 16.553], [-6.373, -3.512, 16.545], [-8.344, -4.195, 17.89], [-4.39, -4.749, 17.85], [-9.465, -0.788, 17.865], [-6.669, 1.998, 17.865], [-7.226, -7.58, 17.875], [-12.277, -3.636, 17.871], [-5.568, -1.36, 17.873], [-1.598, -1.936, 17.85], [-9.392, -4.546, 18.551], [-5.43, -5.102, 18.521], [-10.505, -1.151, 18.529], [-7.711, 1.661, 18.536], [-3.776, 1.083, 18.538], [-4.325, -8.486, 18.53], [-6.602, -1.712, 18.551], [-2.641, -2.273, 18.522], [-4.62, -2.939, 19.806], [-9.694, 1.001, 19.819], [-5.762, 0.434, 19.827], [-7.424, -5.76, 19.813], [-3.494, -6.326, 19.812], [-8.571, -2.388, 19.834], [-1.82, -0.138, 19.82], [-11.382, -5.2, 19.83], [-6.59, -3.605, 21.074], [-2.674, -4.17, 21.07], [-7.748, -0.22, 21.101], [-9.409, -6.415, 21.109], [-5.484, -6.995, 21.09], [-10.553, -3.054, 21.104], [-3.816, -0.789, 21.091], [-8.869, 3.139, 21.102], [-7.626, -3.943, 21.761], [-3.712, -4.524, 21.747], [-8.792, -0.576, 21.768], [-5.951, 2.238, 21.781], [-6.52, -7.345, 21.77], [-11.594, -3.4, 21.779], [-4.861, -1.134, 21.764], [-9.918, 2.799, 21.77]]}}], "notes_on_the_results": {"notes": ["in cell 1 the two interfaces together are rich in the semiconductor's anions, as the search could choose among a face's endings and add atoms; a real contact with fewer to draw on could have another barrier", "at electron barriers under 0.14 eV the Fermi level is inside r²SCAN's own conduction band, whose electrons may hold the barrier up", "in its cell the two crystals have mixed, so the interface isn't abrupt: the barrier there is that of the mixed layer found, and not of the contact's own crystal and face, and the interface energy includes the heat of that reaction, as far as this thin cell and short search let it go", "the search could add or remove atoms at the chemical potentials given, as if from a reservoir, and the interface energy includes what that gained; had the two crystals been their only source, with pure elements left over or the alloy's proportions shifted, the same cells would give −0.42 J/m², or less if those elements reacted in turn", "along (001) this ordered alloy is a stack of pure planes, and the search tried only three of each face's four endings, so which parent compound's layer meets the contact, and a surplus of up to a plane, may come from that limit or from only a slight preference"]}, "run_times": ["structure search with the learned potential PET-MAD, 4 runs (177 to 193 atoms): 908 to 1,344 s each on 16 vCPUs (AMD EPYC, Intel Xeon).", "r²SCAN relaxation in our DFT code (193 atoms): 351 s on 16 vCPUs (AMD EPYC).", "r²SCAN single point in our DFT code (193 atoms): 760 s on 60 vCPUs (AMD EPYC)."]}